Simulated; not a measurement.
{"formula": "Mg2B2O5", "space_group": "P-1", "property": "vacancy", "of": {"defect": "B vacancy", "site": ["B", "2i", 0.1644, 0.1205, 0.8308], "charge": 0}, "method": {"name": "r²SCAN supercell, relaxed in a fixed cell", "program": "dft", "known_error": "In 25 pure metals the vacancy's energy was 0.3 eV from the measured one on average and up to 1.1 eV off, and five vacancies other than O's in compounds with a gap were 0.2 to 1.1 eV too low; no alloy or metallic compound was checked, and of magnetic compounds only two oxides, whose O vacancies were 0.3 and 0.9 eV too high."}, "notes": ["It is in a supercell of 108 atoms that repeats every 10.3 Å.", "In the compound the chemical potential of B is at most its element's, and wherever it is lower, the vacancy costs less by as much.", "Only the neutral defect was calculated, though in a crystal with a gap a charged one may cost less.", "An element's sites are numbered in the order in which the structure lists them.", "The remaining notes are on the crystal's structure and ground state.", "The gap in r²SCAN is typically 20 to 30% too narrow, by our tests."], "caution": "Some of these results are doubtful; see the notes after them.", "values": {"formation_energy_with_its_atom_put_in_its_element_eV": 9.31, "the_same_with_no_atom_moved_eV": 11.37, "element_as": "α-rhombohedral B (space group R-3m)", "change_of_net_moment_muB": 1.0}, "structure": {"cell": {"a": 3.111, "b": 6.162, "c": 9.202, "alpha": 104.43, "beta": 90.26, "gamma": 92.08}, "sites": [["Mg", "2i", 0.2313, 0.2098, 0.3543], ["Mg", "2i", 0.2657, 0.6271, 0.8973], ["B", "2i", 0.1644, 0.1205, 0.8308], ["B", "2i", 0.1995, 0.6817, 0.3569], ["O", "2i", 0.0632, 0.8618, 0.3001], ["O", "2i", 0.2357, 0.3042, 0.9466], ["O", "2i", 0.2416, 0.4775, 0.2583], ["O", "2i", 0.2708, 0.7249, 0.5053], ["O", "2i", 0.2771, 0.9069, 0.8197]], "relaxed_in": "r²SCAN", "starting_structure": "a measured one from the Crystallography Open Database"}, "ground_state": {"method": "r²SCAN", "program": "dft", "energy_above_hull_meV_per_atom": 0, "magnetic_order": "none"}, "notes_on_the_results": {"notes": ["Of the sites that DFT relaxed, the cheapest is B1.", "Relaxing moves the nearest atoms: 3 O by between 0.31 Å inwards and 0.55 Å outwards. The distances that shorten by 0.4 Å or more, to under 3.6 Å, are 1 O–O from 2.44 to 1.33 Å, 1 B–O from 2.70 to 1.55 Å, 1 B–Mg from 3.03 to 2.62 Å, 1 Mg–O from 3.60 to 3.08 Å, 1 B–B from 3.05 to 2.58 Å, 2 Mg–O from 3.81 to 3.26 Å and 7 more, which may include new bonds.", "The crystal's gap in r²SCAN is 6.04 eV, and the vacancy leaves 3.0 electrons in it, about 0.4 eV above the valence band, and 1.0 electrons in it, about 0.9 eV above the valence band, and 1.0 empty states in it, about 1.9 eV above the valence band. Further filled levels lie up to about 0.2 eV above the valence band.", "Many real oxides, nitrides and halides trap a hole on one or two anions beside a cation's vacancy, and a functional without exact exchange tends to spread it. So such a vacancy's empty levels may lie much deeper in the gap, and nothing here shows that it is a shallow acceptor.", "A learned potential (PET-OMat) gave DFT its first guesses. It also pushed the atoms around this vacancy to look for other minima, and the lowest that it reached in that way led DFT to the form that counts. Such a search can miss a still lower one. From the undistorted crystal, DFT reached the same energy. 12 further starting structures for DFT had a new bond between two of the vacancy's anions, or one anion moved into the empty site. Those gave no clearly lower form. Also relaxed: B2 from a pushed guess, 0.21 eV higher (its largest move is O's 1.01 Å, its shortest new contact is O–O at 1.33 Å and its highest filled level lies about 0.9 eV above the valence band); B2 from the undistorted crystal, 0.42 eV higher (its largest move is O's 1.02 Å, its shortest new contact is O–O at 1.33 Å and its highest filled level lies about 1.1 eV above the valence band); B2 from a starting structure with bonded anions, 0.72 eV higher (its largest move is O's 0.93 Å, its shortest new contact is O–O at 1.38 Å and its highest filled level lies about 1.2 eV above the valence band); B1 from a starting structure with bonded anions, 0.82 eV higher; B2 from a starting structure with bonded anions, 0.83 eV higher; B2 from a starting structure with bonded anions, 1.39 eV higher; B1 from a starting structure with bonded anions, 1.40 eV higher; B2 from a starting structure with an anion in the empty site, 1.93 eV higher."]}, "run_times": {"this_property": ["The learned potential PET-OMat, relaxations of a supercell with a vacancy (107 atoms, 2 defect positions): 2.5 min on 16 vCPUs (AMD EPYC).", "r²SCAN relaxation in a fixed cell, 33 runs (8 k-points): from 25 s (108 atoms, 5 steps) to 4.7 min (107 atoms, spin-polarised, 13 steps) on 16 vCPUs, summing to 55 min.", "r²SCAN single point, 32 runs: from 5 s (18 atoms, 162 k-points) to 3.4 min (107 atoms, 3×3×3 k-mesh, spin-polarised) on 16 vCPUs, summing to 35 min.", "r²SCAN single point (18 atoms, 48 k-points): 14 s on 4 vCPUs (Intel Xeon).", "Together these used 25 vCPU-hours.", "Its runs, timed or not, include those on the perfect crystal, but not any shared ones behind its element's energy."]}}